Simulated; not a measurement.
{"formula": "K3LaF7", "space_group": "Cm", "property": "orbital make-up of the electronic states", "method": {"name": "r²SCAN, with Löwdin's projections of the states", "program": "our DFT code", "known_error": "In our tests on 61 crystals, our DFT code and VASP agreed within 0.05 eV on a centre and 1 point on a share nine times in ten, but another choice of orbitals often changes a share by 10 to 60% of itself, and typically moves a centre by 0.1 eV, or by 0.3 for an early metal's d and 0.7 for a metal's p."}, "notes": ["Our DFT code projects the states on free atoms' orbitals, made orthogonal by Löwdin's method, and our own script averages over energy, so counts and shares are approximate.", "A shell's centre is the mean energy of the middle 80% of its filled states, over all its element's atoms, and its marks are the means around their 10% and 90% points. Its count includes its share of the bonds, so a formally empty shell has one too.", "What a shell has below the lowest energy that is counted, as in the 2s bands of N, O and F, is left out, so its count can be short.", "Energies are from the Fermi level, and states are counted down to −12 eV, or −17 for K 3p. A shell may have gaps between its marks, so its centre is a mean and needn't be a level. Weight in a distant band can pull a mark far out, and the centre too.", "Densities of states are of both spins, and are converged to about 5%, except beside narrow peaks and in dips. Those at the Fermi level are averaged over about 0.1 eV, so beside a steep edge they take in its tail.", "The empty d shell of K isn't projected on, though those of Ca, Sr and Ba are. So the other atoms' figures take in part of that weight, and can read up to about a fifth higher than they would beside one of those three.", "The rest of the states lies in shells that aren't named, such as most elements' outer s, or in no orbital, as between the atoms. Most metals' empty p shells aren't projected on, so their neighbours' counts and shares take in part of that weight.", "The d shell of La is wide enough to take in part of the neighbours' states, so its weight in the filled states and at the Fermi level can be too high.", "The f shell of La is empty in the free atom, so its count is mixed in from other states, and its weight in the filled states and at the Fermi level depends much on the projection.", "The remaining notes are on the crystal's structure and ground state.", "r²SCAN can give a metal moments that are too large, or that the real one lacks, and can choose the wrong order."], "caution": "The crystal's structure or ground state is in some doubt; see the notes after the results.", "values": {"filled_shells": {"K 3p": {"electrons_per_atom": 6.0, "centre_eV": -9.71, "lower_mark_eV": -9.8, "upper_mark_eV": -9.6}, "La 5d": {"electrons_per_atom": 0.9, "centre_eV": -1.94, "lower_mark_eV": -2.6, "upper_mark_eV": -1.3}, "La 4f": {"electrons_per_atom": 0.2, "centre_eV": -1.27, "lower_mark_eV": -1.9, "upper_mark_eV": -0.7}, "F 2p": {"electrons_per_atom": 5.6, "centre_eV": -1.39, "lower_mark_eV": -2.2, "upper_mark_eV": -0.8}}, "states_at_the_fermi_level_per_eV_per_atom": 0.15, "mean_states_per_eV_per_atom_in_ranges_from_the_fermi_level": {"−1.5 to 0 eV": 1.42, "−0.3 to 0 eV": 0.14, "0 to 0.3 eV": 0.22, "0 to 1.5 eV": 0.061}, "shares_at_the_fermi_level_percent": {"F 2p": 98, "the rest": 1}, "states_at_the_fermi_level_per_eV_per_atom_of_its_element": {"La 5d": 0.004, "La 4f": 0.004, "F 2p": 0.23}}, "structure": {"cell": {"a": 9.296, "b": 8.895, "c": 6.857, "beta": 132.21}, "sites": [["K", "2a", 0, 0, 0], ["K", "4b", 0.0089, 0.2728, 0.5643], ["La", "2a", 0.5617, 0, 0.1194], ["F", "2a", 0.3696, 0, 0.2221], ["F", "2a", 0.6738, 0, 0.902], ["F", "2a", 0.8814, 0, 0.5135], ["F", "4b", 0.1241, 0.2456, 0.295], ["F", "4b", 0.3763, 0.2072, 0.8141]], "relaxed_in": "r²SCAN", "starting_structure": "a calculated one from the Alexandria database"}, "ground_state": {"method": "r²SCAN", "program": "our DFT code", "energy_above_hull_meV_per_atom": 89, "magnetic_order": "ferromagnetic", "kind_of_order_is_decided_in_this_method": false}, "notes_on_the_results": {"notes": ["Within 1.5 eV of the Fermi level the density of states, per eV and atom and averaged over about 0.1 eV, is highest (3.39) at −0.95 eV. It stays above half of that from −1.98 to −0.78 eV, which reaches beyond those 1.5 eV. Within 1.5 eV of the Fermi level it is lowest (0.000) at the upper end of that range.", "The remaining notes are on the crystal's structure and ground state.", "The magnetic order is undecided, since the lowest states are too close to rank with confidence.", "The crystal's carriers and moments are those of holes in its anions' p bands. A functional without exact exchange spreads such holes too far, and so can a hybrid on the same symmetric structure. A real crystal would probably trap them, on single anions or in bonds between two, and not be a magnetic metal."]}, "run_times": {"this_property": ["Our DFT code, r²SCAN single point with density of states (11 atoms, 7×7×7 k-mesh, 13×13×13 k-mesh for the density of states, spin-polarised): 2.9 min on 16 vCPUs (Intel Xeon)."]}}